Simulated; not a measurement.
{"layers_of": "tmeda", "formula": "C6H16N2", "series": "Only the coverage changes.", "abbreviations": {"tmeda": "tetramethylethylenediamine, C6H16N2"}, "face": "CoSi(100)", "about": "Part of a network of reactions for the thermal atomic layer deposition of CoSi on itself. The slab was cut from the crystal at rev-vdW-DF2's lattice (a = 4.419 Å), and is 7.5 Å thick, with its lowest 50% of atoms held and Co and Si outermost. In rev-vdW-DF2 it had the lowest surface energy, by only 1 to 3%, of 29 endings of 6 low-index faces that aren't polar, each in its smallest cell, at chemical potentials midway between those of the film's equilibria with its two neighbouring solids. In rev-vdW-DF2's tests of this slab with Cl, CO and an adatom, a finer k-mesh than the energies' moved an energy of adsorption by up to 0.008 eV (0.5%), a wider cell (where the site was the same) by 0.005 eV (0.3%), and more held layers by 0.01 eV (0.7%), where the percentages are of those energies' mean size. The clean slab has no moment in rev-vdW-DF2, but r²SCAN+rVV10 has a magnetic state that is 20 meV an atom lower, which isn't used.", "method": "Plane-wave PAW DFT in our DFT code. rev-vdW-DF2 made the structures and vibrations, from starts that learned potentials proposed, and r²SCAN+rVV10, optB88-vdW and RPBE are single points on those structures. optB88-vdW is close kin to rev-vdW-DF2, so their agreement shows little. RPBE has no dispersion, so it binds large fragments too weakly, to the slab and to each other. A star marks what is adsorbed. Energies are electronic, with no zero-point energy unless they say so. PET-MAD ran with D3 dispersion. The slab is Co48Si48, with its lowest 48 atoms held, in a cell of 1.17 nm² by 27.5 Å, with a dipole correction. Its k-mesh is 2×2 shifted for structures and 3×3 for energies, which are extrapolated from a Gaussian smearing of 0.2 eV. Each energy had a search for lower electronic states. rev-vdW-DF2's also tested for a magnet, and the other methods have spin only where it found one. Each layer is the lowest that was found with every copy whole and touching the slab, and with no atom of the slab over about 1.8 Å from its site. It has to repeat with the cell, so an order that doesn't fit is missed. Copies may not come within bonding distance, of about 1.25 single bonds, except by metal, Si or B atoms, or as bare P. Nothing here tests a layer against breaking up, or against a compound of the film. The cell holds only a few copies, and some counts can't pack evenly in it. So where the binding jumps, and by how much, depends on the cell as well as on the ligand. ", "known_errors": ["Against 9 binding energies of H, O and small molecules on Ru, Rh and Ir, derived from measurements, the mean absolute error was 0.33 eV (29% of the mean size) in rev-vdW-DF2, 0.49 (43%) in r²SCAN+rVV10, 0.33 (29%) in optB88-vdW and 0.29 (25%) in RPBE. In rev-vdW-DF2, all of them were too strong. RPBE's error is mostly that of NH₃ and two alkanes, which it binds too weakly or not at all. In rev-vdW-DF2, 7 differences between them of over 0.2 eV (0.61 on average) were 25% off, and 100% had the right sign. So rev-vdW-DF2 missed our pass mark (0.2 eV and 25%, with differences under 50% off and 85% right in sign). Trends between faces are barely tested. No measured case had a halogen, a precursor or a large ligand, or was on Mo or a compound.", "Against the 7 densest layers seen in vacuum on Ru and Rh, the mean absolute error was 0.10 of a layer (17% of the mean size) in rev-vdW-DF2, 0.14 (23%) in r²SCAN+rVV10, 0.10 (17%) in optB88-vdW and 0.08 (14%) in RPBE. Ours end where one more molecule binds by under 30 kT, partly at assumed temperatures, and Cl's and Br's were 56% and 31% too dense in rev-vdW-DF2, though slow sticking may limit the measured ones. Against 2 measured falls of binding with coverage on Ru, the mean absolute error was 0.18 eV (41% of the mean size) in rev-vdW-DF2, 0.15 (34%) in r²SCAN+rVV10, 0.18 (40%) in optB88-vdW and 0.07 (16%) in RPBE. So rev-vdW-DF2 met our pass mark (20% in the layers, and 0.2 eV and 50% in the falls). No measured case was of a large ligand, or on Mo or a compound.", "For 42 random fragments and faces, a search twice as long from another seed differed by 0.010 eV a copy on average over 216 counts (4% of their mean change with coverage), and 0.24 at worst, where no atom of the slab had moved by over 0.8 Å. Where one had, it was 0.037 eV a copy on average over 69 counts (11% of their mean change with coverage), and 0.23 at worst.", "In 54 random cases with no spin in the narrower cells, VASP's r²SCAN+rVV10 gave the changes in a copy's mean energy with coverage within 0.011 eV of this program's on average (2.4% of their mean size), and 0.05 eV at worst."], "search": "At each count the learned potential PET-MAD began 80 to 96 relaxations, of ordered and random arrangements and of changes to the lowest. Another learned potential also ranked the lowest, with short anneals. DFT relaxed up to 4 of each count, and a lower one may exist.", "reaction": "tmeda(g) → tmeda*", "how_to_read": "A further copy's energy is the mean for those added since the row before. Structures have z from the clean slab's highest atom, and leave out H. Distances between copies leave out H.", "clean_face_in_rev-vdW-DF2": {"sides_Å": [[12.5, 0.0], [-3.12, 9.37]], "repeats_of_its_smallest_cell": 6, "work_function_eV": 4.79, "highest_atoms_Å": "Si 7.82 3.70 -2.17; Si 10.94 0.57 -2.17; Si 1.57 3.70 -2.17; Si 4.69 0.57 -2.17; Si 4.69 6.82 -2.17; Si -1.56 6.82 -2.17; Co 5.61 4.66 -2.16; Co 8.74 1.54 -2.16; Co -0.64 4.66 -2.16; Co 2.48 1.54 -2.16; Co 2.48 7.79 -2.16; Co 8.73 7.79 -2.16; Co 4.73 2.49 -0.87; Co 4.74 8.74 -0.87; Co 10.98 2.49 -0.86; Co -1.52 8.74 -0.87; Co 1.61 5.62 -0.87; Co 7.86 5.61 -0.87; Si 6.86 1.55 -0.64; Si 6.86 7.79 -0.64; Si 0.61 1.55 -0.64; Si 0.61 7.80 -0.64; Si 3.73 4.67 -0.64; Si 9.98 4.67 -0.64; Si 6.35 4.07 0.00; Si 9.47 0.95 0.00; Si 0.10 4.08 0.00; Si 3.22 0.95 0.00; Si 3.22 7.20 0.00; Si 9.47 7.20 0.00; Co 8.46 3.07 -0.07; Co 8.46 9.32 -0.07; Co 2.21 3.08 -0.07; Co 2.21 9.33 -0.07; Co 5.34 6.20 -0.07; Co -0.91 6.20 -0.07"}, "layers": [{"copies": 1, "per_nm²": 0.9, "each_further_copy_eV": {"rev-vdW-DF2": -2.02, "r²SCAN+rVV10": -2.29, "optB88-vdW": -2.11, "RPBE": -0.16, "range": "2.13 eV, 129% of their mean size (0.27 eV without RPBE)", "signs": "agree"}, "in_rev-vdW-DF2": {"copies_by_their_bonds": {"N to 1 Co (×2)": 1}, "bonds_to_the_slab_Å": {"N–Co": "2.15 to 2.17"}, "mean_bader_charge_e": 0.11, "work_function_eV": 3.33, "largest_move_of_a_slab_atom_Å": 0.21, "structure_Å": "C 2.92 4.01 2.83; N 2.35 2.77 2.27; C 0.98 2.61 2.81; C 3.11 1.57 2.76; C 4.64 1.63 2.59; N 5.31 0.34 2.22; C 6.73 0.48 2.65; C 4.73 -0.81 2.97"}}, {"copies": 2, "per_nm²": 1.7, "each_further_copy_eV": {"rev-vdW-DF2": -1.21, "r²SCAN+rVV10": -1.35, "optB88-vdW": -1.36, "RPBE": 0.86, "range": "2.22 eV, 186% of their mean size (0.15 eV without RPBE)", "signs": "differ, but only by RPBE's"}, "mean_of_all_copies_eV": {"rev-vdW-DF2": -1.62, "r²SCAN+rVV10": -1.82, "optB88-vdW": -1.73, "RPBE": 0.35}, "in_rev-vdW-DF2": {"copies_by_their_bonds": {"N to 1 Co; N to 1 Si": 2}, "bonds_to_the_slab_Å": {"N–Co": "2.19 to 2.23", "N–Si": "2.35 to 2.37"}, "to_the_nearest_other_copy_Å": "3.91", "mean_bader_charge_e": 0.0, "work_function_eV": 2.46, "largest_move_of_a_slab_atom_Å": 0.19, "structure_Å": "C 6.65 5.82 2.88; N 5.41 6.36 2.29; C 4.28 5.55 2.81; C 5.17 7.76 2.74; C 6.42 8.64 2.75; N 6.17 10.06 2.41; C 7.34 10.85 2.83; C 4.94 10.64 2.96; C 1.04 10.32 3.00; N -0.27 10.14 2.36; C -1.15 11.26 2.71; C -0.95 8.86 2.68; C -0.01 7.66 2.70; N -0.66 6.36 2.33; C 0.24 5.30 2.82; C -1.95 6.19 3.02"}}, {"copies": 3, "per_nm²": 2.6, "each_further_copy_eV": {"rev-vdW-DF2": -0.32, "r²SCAN+rVV10": -0.43, "optB88-vdW": -0.64, "RPBE": 0.7, "range": "1.34 eV, 256% of their mean size (0.32 eV without RPBE)", "signs": "differ, but only by RPBE's"}, "mean_of_all_copies_eV": {"rev-vdW-DF2": -1.18, "r²SCAN+rVV10": -1.35, "optB88-vdW": -1.37, "RPBE": 0.47}, "in_rev-vdW-DF2": {"copies_by_their_bonds": {"N to 1 Co": 3}, "bonds_to_the_slab_Å": {"N–Co": "2.19 to 2.31"}, "to_the_nearest_other_copy_Å": "3.42 to 3.53", "mean_bader_charge_e": 0.02, "work_function_eV": 2.77, "largest_move_of_a_slab_atom_Å": 0.23, "structure_Å": "C 7.58 4.70 2.66; N 8.42 3.54 2.31; C 9.79 3.93 2.72; C 7.92 2.32 3.01; C 7.31 2.48 4.41; N 8.16 3.05 5.45; C 7.37 3.37 6.63; C 9.27 2.18 5.81; C 8.46 10.33 2.82; N 8.46 8.96 2.29; C 9.66 8.27 2.81; C 7.21 8.26 2.69; C 7.02 7.98 4.19; N 5.89 7.09 4.43; C 5.77 6.81 5.85; C 4.63 7.61 3.90; C 3.77 4.07 2.69; N 2.52 3.33 2.42; C 2.69 2.00 3.04; C 1.39 4.00 3.14; C 1.14 5.47 2.80; N 1.18 6.35 3.96; C 1.12 7.74 3.53; C 0.08 6.08 4.88"}}], "denser_layers": "With 4 copies PET-MAD's relaxations left no such layer: two copies came within bonding distance (17 starts); a copy rose out of contact with the slab (15 starts). DFT didn't try that count. So the last row is where the search ended, and a real layer may saturate before or after it.", "whether_the_methods_agree_on_further_copies": {"margin_eV": 0.05, "on_each_member's_sign": {"agree": 1, "disagree": 2}, "on_each_pair's_order": {"agree": 2, "disagree": 1}}, "run_times": ["a search for a fragment's layers with the learned potential PET-MAD (240 atoms): 4,826 s on 16 vCPUs (AMD EPYC).", "anneals by molecular dynamics, and relaxations with a learned potential, and not DFT, 3 runs (120 to 168 atoms): 46 to 107 s each on one shared H100.", "relaxations with a learned potential, and not DFT, 3 runs (120 to 168 atoms): 1 to 2 s each on one shared H100.", "rev-vdW-DF2 relaxation of a slab in our DFT code, 12 runs (96 to 168 atoms): 26 to 313 s each on 16 vCPUs (AMD EPYC).", "rev-vdW-DF2 single point on a slab in our DFT code, with a search for lower electronic states, 5 runs (96 to 168 atoms): 41 to 657 s each on 16 vCPUs (AMD EPYC).", "r²SCAN+rVV10 single point on a slab in our DFT code, with a search for lower electronic states, 4 runs (96 to 168 atoms): 168 to 247 s each on 16 vCPUs (AMD EPYC).", "optB88-vdW single point on a slab in our DFT code, with a search for lower electronic states, 4 runs (96 to 168 atoms): 48 to 80 s each on 16 vCPUs (AMD EPYC).", "RPBE single point on a slab in our DFT code, with a search for lower electronic states, 4 runs (96 to 168 atoms): 52 to 64 s each on 16 vCPUs (AMD EPYC)."]}